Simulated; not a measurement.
{"formula": "RbAgYCl5", "space_group": "C2/c", "property": "orbital make-up of the electronic states", "method": {"name": "r²SCAN+rVV10, with Löwdin's projections of the states", "program": "our DFT code", "known_error": "In our tests on 61 crystals, our DFT code and VASP agreed within 0.05 eV on a centre and 1 point on a share nine times in ten, but another choice of orbitals often changes a share by 10 to 60% of itself, and typically moves a centre by 0.1 eV, or by 0.3 for an early metal's d and 0.7 for a metal's p."}, "notes": ["Our DFT code projects the states on free atoms' orbitals, made orthogonal by Löwdin's method, and our own script averages over energy, so counts and shares are approximate.", "A shell's centre is the mean energy of the middle 80% of its filled states, over all its element's atoms, and its marks are the means around their 10% and 90% points. Its count includes its share of the bonds, so a formally empty shell has one too.", "Energies are from the valence-band top, and states are counted down to −12 eV, or −17 for Rb 4p, Y 4d and Cl 3p. A shell may have gaps between its marks, so its centre is a mean and needn't be a level. Weight in a distant band can pull a mark far out, and the centre too.", "The shares of the highest filled and the lowest empty state are means over any states that are degenerate with them. Those within 0.3 eV can differ, since a flatter band nearby can outweigh that state.", "The rest of the states lies in shells that aren't named, such as most elements' outer s, or in no orbital, as between the atoms. At the lowest empty state it is so large that the named shells are a poor description. Most metals' empty p shells aren't projected on, so their neighbours' counts and shares take in part of that weight.", "The d shell of Y is wide enough to take in part of the neighbours' states, so its weight in the filled states can be too high.", "These states are calculated without spin–orbit coupling, which would split Rb 4p.", "The remaining notes are on the crystal's structure and ground state.", "r²SCAN+rVV10 puts Cu's and Ag's filled d levels too high, so such a compound's gap is typically 1 to 2 eV too narrow, and can close."], "structure": {"cell": {"a": 8.397, "b": 12.136, "c": 9.745, "beta": 106.89}, "sites": [["Rb", "4e", 0, 0.3557, 0.25], ["Ag", "4e", 0, 0.669, 0.25], ["Y", "4a", 0, 0, 0], ["Cl", "4e", 0, 0.0847, 0.25], ["Cl", "8f", 0.1128, 0.1938, 0.5991], ["Cl", "8f", 0.1897, 0.4364, 0.9643]], "relaxed_in": "r²SCAN+rVV10", "starting_structure": "a calculated one from the Alexandria database"}, "values": {"filled_shells": {"Rb 4p": {"electrons_per_atom": 6.0, "centre_eV": -9.32, "lower_mark_eV": -9.4, "upper_mark_eV": -9.3}, "Ag 4d": {"electrons_per_atom": 9.9, "centre_eV": -1.5, "lower_mark_eV": -3.2, "upper_mark_eV": -0.3}, "Y 4d": {"electrons_per_atom": 1.6, "centre_eV": null, "lower_mark_eV": null, "upper_mark_eV": -1.4}, "Cl 3p": {"electrons_per_atom": 5.5, "centre_eV": -2.33, "lower_mark_eV": -3.5, "upper_mark_eV": -0.9}}, "shares_within_0.3_eV_of_the_valence_band_top_percent": {"Ag 4d": 51, "Cl 3p": 46, "Y 4d": 1, "the rest": 2}, "shares_within_0.3_eV_of_the_conduction_band_bottom_percent": {"Y 4d": 64, "Cl 3p": 4, "the rest": 32}, "shares_of_the_highest_filled_state_percent": {"Cl 3p": 52, "Ag 4d": 47, "the rest": 2}, "shares_of_the_lowest_empty_state_percent": {"Y 4d": 46, "Cl 3p": 2, "the rest": 52}}, "ground_state": {"method": "r²SCAN+rVV10", "program": "our DFT code", "energy_above_hull_meV_per_atom": 52, "magnetic_order": "none"}, "notes_on_the_results": {"notes": ["Part of Y 4d lies far down, among the s bands, which pull its lower mark down to −14.5 eV, and can pull its centre too, which comes out at −4.40 eV, so neither is given as a value.", "The highest energy at which Rb 4p holds most of the states is −9.26 eV, and the next band begins 5.05 eV above that."]}, "run_times": {"this_property": ["Our DFT code, r²SCAN+rVV10 single point with density of states (16 atoms, 48 k-points, 486-point k-mesh for the density of states): 98 s on 16 vCPUs (Intel Xeon)."]}}